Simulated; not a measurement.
{"formula": "FeW2Cl10", "space_group": "C2/c", "property": "magnetic ground state among collinear orders", "method": {"name": "r²SCAN+U+rVV10 (U = 2.5 eV on Fe and 3 eV on W)", "program": "dft", "known_error": "On oxides and halides with a U in our tests, it told rightly whether a magnet has a net moment or is an antiferromagnet in 158 of 184, missed measured ordered moments by 0.3 μB on average, and gave an order to 10 of 11 that really have none. Its competing phases and elements may have used any of our builds. Put on one zero, their energies agreed within 0.13 meV per atom in nine of ten, but about one magnetic run in fifty ended in another state."}, "notes": ["The moments are spins alone, and a site's is that within a sphere whose radius is about 0.4 of its atom's shortest bond. That holds only a third to three quarters of a 4d or 5d ion's spin.", "A label such as W1 counts that element's sites, in the structure's order.", "The values with spin–orbit coupling rest on a further run, with no atom moved and the spins started along c. All the others leave it out.", "The magnetic orders were compared without spin–orbit coupling, which is strong on W, and can change which is lowest."], "caution": "Some of these results are doubtful; see the notes after them.", "values": {"magnetic_order": "antiferromagnetic", "kind_of_order_is_decided_in_this_method": true, "net_moment_μB_per_formula_unit": 0.0, "site_moments_μB": {"Fe": [3.56, -3.56], "W1": [0.64, -0.64], "W2": [1.85, -1.85], "Cl5": [0.04, -0.04]}, "with_spin_orbit": {"sizes_of_spin_moments_μB": {"Fe": 3.56, "W": {"from": 0.62, "to": 1.82}}}, "without_it_on_the_same_k_points": {"sizes_of_spin_moments_μB": {"Fe": 3.56, "W": {"from": 0.64, "to": 1.85}}}, "list_of_orders": [{"order": "the ground state's order (spins opposed in all of the Fe–W2 pairs at 3.53 Å and none of the Fe–Fe pairs at 6.08 Å)", "energy_meV_per_magnetic_atom": -4.8}, {"order": "spins opposed in all of the Fe–W2 pairs at 3.53 Å and half of the Fe–Fe pairs at 6.08 Å", "energy_meV_per_magnetic_atom": -4.5}, {"order": "spins opposed in all of the Fe–W2 pairs at 3.53 Å and all of the Fe–Fe pairs at 6.08 Å", "energy_meV_per_magnetic_atom": -4.2}, {"order": "parallel spins on Fe and W2 with W1 opposed", "energy_meV_per_magnetic_atom": 0}]}, "structure": {"cell": {"a": 6.132, "b": 17.787, "c": 11.825, "beta": 101.63}, "sites": [["Fe", "4e", 0, 0.0408, 0.25], ["W", "4e", 0, 0.2478, 0.25], ["W", "4e", 0, 0.4486, 0.25], ["Cl", "8f", 0.1108, 0.1547, 0.1332], ["Cl", "8f", 0.1168, 0.3452, 0.1295], ["Cl", "8f", 0.1299, 0.4548, 0.6325], ["Cl", "8f", 0.1306, 0.0508, 0.6249], ["Cl", "8f", 0.1555, 0.2469, 0.6365]], "relaxed_in": "r²SCAN+U+rVV10 (U = 2.5 eV on Fe and 3 eV on W)", "starting_structure": "a calculated one from the Open Quantum Materials Database"}, "ground_state": {"method": "r²SCAN+U+rVV10", "program": "dft", "energy_above_hull_meV_per_atom": 21}, "notes_on_the_results": {"notes": ["By their coarse meshes of k-points, the list's energies can be several meV off.", "The crystal's relaxation moved far from the starting structure.", "Spins are opposed in all of the Fe–W2 pairs at 3.48 Å and in all of the W1–W2 pairs at 3.57 Å.", "This is the lowest state found from 49 collinear starts. The list's distances and energies, per Fe or W atom, are from rougher runs with fewer k-points, on the structure relaxed from parallel spins. With the two compared states relaxed and with the full k-points, this state lies 7.4 meV per Fe or W atom below the state whose large Fe and W spins are parallel. The list leaves out further states, from −3.5 up.", "The electrons with a U may settle in several states, and this is the lowest that a search found in this cell.", "A U works against bonds between atoms of Mo or W, and favours moments in their place. In our tests the U stretched the Mo–Mo pairs of four halides 0.6 to 0.7 Å beyond their measured lengths, which r²SCAN alone missed by 0.2 to 0.3. It stretched two other crystals' by 0.2, and left several as they were. In this crystal, atoms of Mo or W have moments, and their polyhedra share edges or faces. Not all such neighbours really bond. But if these do, their moments, their couplings and the gap may be false, and a form with shorter bonds may be more stable.", "The gap in r²SCAN+U+rVV10 may be too narrow, but a U on Mo or W can also open a gap in a crystal that is really a metal."]}}